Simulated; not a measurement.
{"formula": "CaAgInF6", "space_group": "P4_2nm", "property": "electric field gradients and quadrupole couplings", "method": {"name": "r²SCAN", "program": "dft", "known_error": "In our tests on 74 crystals, 83 quadrupole couplings of various elements lay typically 10% from the measured ones, and within 25% four times in five, though small ones can be far off."}, "notes": ["The gradients are for atoms at rest. Vzz is the tensor's principal value of largest size. A coupling is the size of eQVzz/h, for the isotope's tabulated quadrupole moment Q (Stone, IAEA, INDC(NDS)-0833, 2021). A site's number counts its element's sites in the structure's order.", "Spin–orbit coupling is left out, which can move the gradients at and beside In. In our tests it moved some heavy elements' by next to nothing, and Bi's in Bi₂Se₃ by over half.", "The remaining notes are on the crystal's structure and ground state.", "r²SCAN puts Cu's and Ag's filled d levels too high, so such a compound's gap is typically 1 to 2 eV too narrow, and can close."], "caution": "Some of these results are doubtful; see the notes after them.", "values": {"sites": {"Ag": {"Vzz_1e21_V_per_m2": 3.66, "asymmetry": 0.96}, "Ca": {"Vzz_1e21_V_per_m2": 1.69, "asymmetry": 0.07, "isotope": "43Ca", "quadrupole_coupling_size_MHz": 1.66, "highest_NQR_line_MHz": 0.356}, "In": {"Vzz_1e21_V_per_m2": 3.76, "asymmetry": 0.49, "Vzz_axis": "at right angles to c", "isotope": "115In", "quadrupole_coupling_size_MHz": 70.2, "highest_NQR_line_MHz": 11.5}, "F1": {"Vzz_1e21_V_per_m2": 7.22, "asymmetry": 0.53}, "F2": {"Vzz_1e21_V_per_m2": 6.95, "asymmetry": 0.65}, "F3": {"Vzz_1e21_V_per_m2": 7.98, "asymmetry": 0.49}}}, "structure": {"cell": {"a": 5.205, "c": 10.516}, "sites": [["Ag", "2a", 0, 0, 0], ["Ca", "2a", 0, 0, 0.3303], ["In", "2a", 0, 0, 0.6659], ["F", "4c", 0.1777, 0.1777, 0.51], ["F", "4c", 0.1974, 0.1974, 0.8078], ["F", "4c", 0.2182, 0.2182, 0.179]], "relaxed_in": "r²SCAN", "starting_structure": "a calculated one from the Alexandria database"}, "ground_state": {"method": "r²SCAN", "program": "dft", "energy_above_hull_meV_per_atom": 37, "magnetic_order": "none"}, "notes_on_the_results": {"notes": ["By Löwdin's projections, In's p orbital along the axis of Vzz holds 0.31 electrons, and the two across it 0.33 each on average. These counts move charge from anions to cations, so they compare only between sites with like neighbours, and to about 0.03 electron. In our tests an imbalance of under 0.2 electron followed the gradient poorly.", "Where the asymmetry is near 1, Vzz's sign and axis say little."]}, "run_times": {"this_property": ["r²SCAN single point with electric field gradients (18 atoms, 128 k-points): 19 s on 4 vCPUs (AMD EPYC).", "r²SCAN single point (18 atoms, 128 k-points): 29 s on 4 vCPUs (AMD EPYC).", "Together these used 3.2 vCPU-minutes."]}}